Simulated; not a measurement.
{"material": "amorphous SiO₂/largely crystalline HfO₂ with an oxide layer of 75% Sr and 25% Tc", "family": "dipole layers between amorphous silica and largely crystalline hafnia", "design": {"dopant": "Tc", "codopant": "Sr", "share": 75}, "added_cations_1e14_per_cm2": {"Sr": 5.44, "Tc": 1.81}, "method": "Learned potentials made this structure. NEP89 quenched the two films, and PET-MAD relaxed them, and then, with every mass set to 25 u, melted the middle of the stack at 5000 K, held it at 3200 K for 4.5 ps, cooled it to 1400 K in 9 ps and then to 100 K, and relaxed it. r²SCAN at 500 eV (PAW, Γ point, dipole correction) then relaxed it for up to 12 steps, towards 0.12 eV/Å. Atoms tagged 0 stayed where the potentials put them, and those tagged 2 moved as one body. The undoped stacks' and crystalline oxides' values were calculated beforehand in the DFT code, with the same PAW files. A threshold shift is the vacuum step of a blank, which is the same stack with a layer of HfO₂, less this stack's. In trials with Tc alone, no chain of bonds joined the silica to the hafnia in 8 of 11 cells. The shift of such a cell is that of two separate faces with the oxide between them, and not of a bonded gate stack.", "check_against_measurements": "This method missed its check: for six elements, differences between mean shifts were 0.32 V off, where 0.25 was allowed and predicting no change gives 0.44. That supports a large change's direction, and not its size. The other quantities are unchecked. Measured with Sr alone, in other stacks: the most negative of five caps of unknown dose (Kirsch et al., Applied Physics Letters, 2008), whose shifts were 0.25 to 0.6 V in size (Sivasubramani et al., VLSI Symposium 2007). No measured shift was compared for Tc.", "limits": "There is no silicon channel, gate metal or fixed charge, and the layer was put at the interface by hand. The potentials have no explicit long-range electrostatics. PET-MAD's energies favour large dipoles more than r²SCAN's do, so it probably exaggerates differences between layers. The slab's free faces can set its gap. The melt's height is fixed by an assumed volume for each oxide, which the added thickness mostly repeats.", "note": "This is one small glass. Its step scatters from glass to glass by 0.6 to 1.2 V, depending on the layer, so only the mean of many is a prediction. A state's shares are as the DFT code divides it among the atoms, and another division would give other shares.", "zero_of_the_shifts": "The blank only adds HfO₂ to HfO₂, which should shift nothing, yet its vacuum step lies 0.26 ± 0.05 V from that of the stack with no layer, for an unknown cause. So the zero of these shifts is unsure by about that much, and those from the blank were mostly more negative than the measured ones.", "threshold_shift_of_all_cells_V": {"mean": -0.883, "standard_error": 0.09, "cells": 110, "mean_from_the_stack_with_no_layer": -0.602}, "r2SCAN": {"vacuum_step_hafnia_less_silica_eV": 0.936, "slab_gap_eV": 1.049, "highest_filled_state_shares": {"O": 0.95, "Si": 0.0, "Hf": 0.05, "Sr": 0.0, "Tc": 0.0}, "lowest_empty_state_shares": {"O": 0.45, "Si": 0.0, "Hf": 0.01, "Sr": 0.03, "Tc": 0.51}, "threshold_shift_V": -2.398, "largest_force_left_eV_per_angstrom": 0.648, "dopants": {"Sr": {"effective_coordination_number": 4.52, "oxygen_bond_angstrom": 2.466, "share_of_its_oxygens_on_Si": 0.32, "share_of_its_oxygens_on_Hf": 0.5}, "Tc": {"effective_coordination_number": 4.27, "oxygen_bond_angstrom": 1.746, "share_of_its_oxygens_on_Si": 0.0, "share_of_its_oxygens_on_Hf": 0.33}}, "Si_O_Si_bridges": 47, "oxygens_on_one_Si": 3, "O_O_bonds": 0}, "structure_from_the_learned_potentials": {"cell_angstrom": [10.5, 10.5, 30.0], "elements": "O Si O O O O O O O O O O O Si Si Si O O Si Si O O O O Si Si O Si Si O Si O Si O O O O Si O Si Si O O O Si O O O O O Si O O O O O O O Si O Si O Si O O Si Si Si Si O O O Hf O O Hf Hf O O O O O O O O O O O O Hf O O O Hf O Hf O O O O O O Hf O Hf O O Hf Hf Hf O O Hf O O O Hf Hf O O O O Hf O Hf Hf O Hf O Hf O Hf O O Hf Hf O O O Hf O O O Hf Sr O O O O O O Sr Sr Sr Tc O O Sr Tc O Sr O O O O", "tags": "011001110001000011001101111100011001001110000010100101100001111000110011111211222221112122211112112122211122112122221122112121221122211222111212111111111111111111111", "positions_angstrom": [[9.02, 7.674, 6.098], [8.928, 9.68, 11.793], [2.988, 5.389, 10.518], [6.569, 7.898, 8.708], [5.704, 0.952, 7.75], [1.94, 8.809, 12.591], [3.432, 2.244, 17.192], [2.397, 1.809, 9.732], [7.184, 9.766, 6.16], [5.627, 4.313, 5.532], [6.888, 3.154, 7.417], [3.849, 2.381, 11.734], [9.786, 10.264, 6.058], [10.114, 6.482, 6.436], [3.222, 9.884, 6.378], [6.782, 3.162, 5.788], [9.344, 8.189, 12.4], [3.313, 8.44, 14.741], [4.653, 4.762, 6.798], [9.652, 3.538, 6.072], [5.715, 6.31, 10.43], [3.646, 7.639, 10.507], [3.261, 10.345, 7.93], [5.659, 2.696, 9.835], [4.329, 6.047, 11.335], [2.354, 6.822, 9.985], [2.181, 9.789, 10.155], [9.941, 7.022, 11.376], [9.175, 4.836, 8.694], [6.327, 1.685, 5.298], [5.993, 0.391, 6.226], [7.744, 9.479, 10.621], [1.434, 9.968, 11.619], [0.166, 2.249, 5.931], [3.303, 5.57, 6.373], [9.933, 5.561, 12.125], [5.41, 5.811, 7.764], [2.508, 6.942, 6.79], [6.505, 2.366, 12.259], [5.282, 3.083, 11.429], [8.033, 8.43, 9.385], [2.224, 7.022, 8.383], [3.272, 8.268, 6.298], [9.987, 6.098, 8.028], [8.67, 9.215, 6.588], [1.891, 0.118, 5.757], [8.905, 7.279, 10.113], [4.352, 3.371, 7.634], [9.13, 2.967, 12.213], [10.084, 5.055, 5.626], [0.534, 0.724, 6.46], [9.856, 4.23, 9.997], [1.067, 7.062, 6.079], [1.782, 0.944, 12.176], [5.038, 4.592, 11.925], [8.748, 9.251, 8.21], [8.274, 3.358, 5.217], [9.363, 3.619, 7.656], [5.638, 2.512, 8.223], [5.944, 5.412, 15.709], [7.988, 2.013, 12.919], [3.95, 6.791, 12.817], [10.178, 4.017, 11.556], [4.597, 10.316, 5.658], [0.81, 0.624, 8.09], [6.348, 6.304, 8.963], [2.292, 2.232, 11.331], [3.508, 8.443, 13.143], [2.168, 0.381, 8.98], [7.698, 5.417, 8.958], [7.924, 2.202, 14.49], [0.906, 7.156, 10.68], [0.242, 7.516, 19.608], [9.126, 3.59, 19.114], [7.294, 8.801, 21.09], [2.035, 0.719, 24.351], [2.071, 10.137, 20.638], [1.516, 6.106, 18.888], [3.784, 7.118, 24.782], [3.784, 9.925, 24.723], [7.283, 9.927, 24.731], [7.286, 1.868, 24.781], [3.785, 4.675, 24.728], [1.203, 3.416, 11.653], [7.285, 3.574, 21.045], [3.69, 6.024, 20.638], [9.025, 4.722, 22.775], [0.317, 0.8, 20.867], [9.033, 7.443, 22.967], [9.034, 0.721, 24.353], [5.533, 9.97, 22.769], [5.653, 6.321, 19.085], [3.649, 7.486, 17.333], [5.529, 10.21, 20.624], [0.3, 8.824, 21.155], [2.035, 5.97, 24.355], [5.574, 8.828, 19.135], [7.322, 6.099, 20.9], [9.024, 9.97, 22.769], [7.305, 0.812, 20.737], [7.282, 4.678, 24.736], [5.534, 4.722, 22.774], [5.536, 0.72, 24.355], [9.088, 6.3, 19.027], [5.537, 4.928, 20.608], [1.971, 8.734, 19.119], [3.784, 1.866, 24.781], [0.285, 3.306, 23.255], [0.357, 2.223, 19.395], [1.951, 4.949, 20.62], [2.032, 4.717, 22.773], [8.76, 5.689, 15.66], [3.786, 8.555, 23.252], [2.035, 2.191, 22.963], [5.535, 7.443, 22.97], [2.032, 9.966, 22.768], [3.939, 7.522, 19.253], [9.009, 4.906, 20.666], [0.282, 9.925, 24.721], [0.285, 7.118, 24.781], [3.777, 0.836, 20.965], [1.511, 1.145, 15.35], [0.285, 8.555, 23.251], [9.144, 1.042, 18.955], [7.285, 3.311, 23.258], [9.048, 10.23, 20.597], [7.286, 7.119, 24.783], [3.785, 3.306, 23.255], [0.268, 3.542, 21.094], [7.234, 2.282, 19.242], [0.286, 1.866, 24.78], [9.033, 5.972, 24.358], [5.537, 2.193, 22.969], [0.222, 6.112, 21.065], [7.311, 7.533, 19.457], [5.536, 5.971, 24.359], [9.035, 2.194, 22.967], [0.283, 4.676, 24.726], [3.792, 8.804, 21.053], [3.779, 2.265, 19.511], [3.811, 3.554, 21.136], [2.034, 7.44, 22.965], [2.112, 0.953, 19.045], [7.284, 8.56, 23.255], [5.899, 2.863, 15.629], [1.741, 4.298, 15.758], [0.56, 2.512, 17.257], [8.367, 0.4, 12.678], [7.312, 2.237, 17.278], [7.28, 7.543, 17.117], [9.08, 8.799, 19.15], [5.011, 9.586, 10.336], [9.179, 1.199, 16.443], [2.986, 9.665, 16.821], [2.25, 2.598, 15.938], [5.427, 1.064, 19.058], [4.552, 9.454, 12.524], [10.424, 4.861, 17.391], [7.281, 6.554, 15.712], [2.058, 3.508, 19.236], [3.53, 6.188, 15.407], [7.14, 7.537, 14.362], [10.366, 10.078, 11.165], [3.502, 2.78, 14.719], [5.477, 3.56, 19.13]]}, "structure_after_r2SCAN": {"cell_angstrom": [10.5, 10.5, 30.0], "elements": "O Si O O O O O O O O O O O Si Si Si O O Si Si O O O O Si Si O Si Si O Si O Si O O O O Si O Si Si O O O Si O O O O O Si O O O O O O O Si O Si O Si O O Si Si Si Si O O O Hf O O Hf Hf O O O O O O O O O O O O Hf O O O Hf O Hf O O O O O O Hf O Hf O O Hf Hf Hf O O Hf O O O Hf Hf O O O O Hf O Hf Hf O Hf O Hf O Hf O O Hf Hf O O O Hf O O O Hf Sr O O O O O O Sr Sr Sr Tc O O Sr Tc O Sr O O O O", "tags": "011001110001000011001101111100011001001110000010100101100001111000110011111211222221112122211112112122211122112122221122112121221122211222111212111111111111111111111", "positions_angstrom": [[9.02, 7.674, 6.098], [8.947, 9.667, 11.77], [2.998, 5.382, 10.49], [6.569, 7.898, 8.708], [5.704, 0.952, 7.75], [1.903, 8.774, 12.576], [4.17, 1.92, 16.967], [2.416, 1.8, 9.733], [7.184, 9.766, 6.16], [5.627, 4.313, 5.532], [6.888, 3.154, 7.417], [3.859, 2.344, 11.755], [9.786, 10.264, 6.058], [10.114, 6.482, 6.436], [3.222, 9.884, 6.378], [6.782, 3.162, 5.788], [9.379, 8.185, 12.38], [3.214, 8.253, 14.766], [4.653, 4.762, 6.798], [9.652, 3.538, 6.072], [5.715, 6.316, 10.425], [3.648, 7.641, 10.497], [3.261, 10.345, 7.93], [5.645, 2.669, 9.83], [4.333, 6.012, 11.324], [2.365, 6.818, 9.981], [2.193, 9.772, 10.136], [9.956, 7.011, 11.365], [9.175, 4.836, 8.694], [6.327, 1.685, 5.298], [5.993, 0.391, 6.226], [7.745, 9.461, 10.617], [1.435, 9.937, 11.592], [0.166, 2.249, 5.931], [3.303, 5.57, 6.373], [9.954, 5.551, 12.106], [5.41, 5.811, 7.764], [2.508, 6.942, 6.79], [6.549, 2.328, 12.217], [5.302, 3.042, 11.446], [8.032, 8.422, 9.384], [2.224, 7.022, 8.383], [3.272, 8.268, 6.298], [9.987, 6.098, 8.028], [8.67, 9.215, 6.588], [1.891, 0.118, 5.757], [8.91, 7.272, 10.105], [4.352, 3.371, 7.634], [9.149, 2.952, 12.186], [10.084, 5.055, 5.626], [0.534, 0.724, 6.46], [9.866, 4.23, 9.987], [1.067, 7.062, 6.079], [1.759, 0.918, 12.137], [5.05, 4.562, 11.873], [8.748, 9.251, 8.21], [8.274, 3.358, 5.217], [9.363, 3.619, 7.656], [5.638, 2.512, 8.223], [6.517, 5.452, 15.704], [8.015, 1.996, 12.928], [3.951, 6.743, 12.786], [10.19, 4.005, 11.549], [4.597, 10.316, 5.658], [0.81, 0.624, 8.09], [6.348, 6.304, 8.963], [2.302, 2.216, 11.335], [3.442, 8.355, 13.187], [2.168, 0.381, 8.98], [7.698, 5.417, 8.958], [8.05, 2.148, 14.49], [0.912, 7.141, 10.655], [1.132, 7.228, 19.364], [10.096, 3.32, 19.065], [8.232, 8.571, 20.908], [2.951, 0.464, 24.152], [2.969, 9.844, 20.455], [2.214, 5.722, 18.573], [4.7, 6.863, 24.583], [4.7, 9.67, 24.524], [8.198, 9.672, 24.532], [8.202, 1.614, 24.582], [4.7, 4.421, 24.529], [1.219, 3.408, 11.638], [8.15, 3.336, 20.822], [4.539, 5.785, 20.323], [9.94, 4.467, 22.576], [1.213, 0.552, 20.681], [9.949, 7.189, 22.768], [9.949, 0.467, 24.154], [6.449, 9.715, 22.57], [6.565, 6.097, 18.874], [4.63, 7.486, 17.114], [6.472, 10.005, 20.448], [1.208, 8.564, 20.936], [2.95, 5.715, 24.156], [6.538, 8.632, 18.976], [8.192, 5.852, 20.738], [9.939, 9.716, 22.57], [8.248, 0.582, 20.589], [8.198, 4.423, 24.537], [6.449, 4.467, 22.575], [6.451, 0.466, 24.156], [9.904, 6.04, 18.842], [6.391, 4.694, 20.389], [2.861, 8.415, 18.936], [4.7, 1.611, 24.582], [1.201, 3.052, 23.056], [1.264, 1.967, 19.246], [2.823, 4.682, 20.373], [2.948, 4.463, 22.574], [9.263, 5.72, 15.299], [4.702, 8.301, 23.053], [2.951, 1.936, 22.764], [6.45, 7.188, 22.77], [2.948, 9.712, 22.569], [4.912, 7.355, 19.037], [9.912, 4.702, 20.521], [1.198, 9.671, 24.522], [1.201, 6.863, 24.582], [4.698, 0.587, 20.729], [2.506, 1.419, 14.752], [1.201, 8.3, 23.052], [10.02, 0.784, 18.729], [8.2, 3.057, 23.059], [9.965, 9.956, 20.41], [8.202, 6.865, 24.584], [4.701, 3.052, 23.056], [1.227, 3.29, 20.921], [8.196, 2.088, 19.141], [1.202, 1.612, 24.581], [9.949, 5.717, 24.159], [6.452, 1.939, 22.77], [1.132, 5.877, 20.862], [8.215, 7.296, 19.307], [6.451, 5.716, 24.16], [9.95, 1.94, 22.768], [1.199, 4.421, 24.527], [4.711, 8.564, 20.833], [4.675, 2.007, 19.293], [4.735, 3.313, 20.907], [2.95, 7.186, 22.766], [2.996, 0.636, 18.846], [8.2, 8.306, 23.056], [6.462, 2.939, 16.192], [2.085, 4.213, 15.625], [1.431, 2.195, 17.026], [8.404, 0.39, 12.636], [8.467, 2.476, 17.202], [8.09, 7.498, 17.003], [9.995, 8.535, 18.943], [5.023, 9.587, 10.466], [9.845, 1.018, 16.263], [3.646, 9.599, 16.779], [2.957, 2.636, 15.827], [6.414, 0.876, 18.83], [4.486, 9.403, 12.614], [10.729, 4.544, 17.106], [7.817, 6.59, 15.574], [2.966, 3.201, 19.02], [3.941, 6.022, 15.396], [7.5, 7.656, 14.32], [10.375, 10.043, 11.108], [4.332, 3.433, 15.004], [6.328, 3.364, 18.84]]}, "run_times": ["melt and quench of 2 cells with the learned potential PET-MAD, 64 runs (165 atoms): 2,570 to 5,866 s each on 4 vCPUs (AMD EPYC, Intel Xeon).", "r²SCAN relaxation, 127 runs (165 atoms): 171 to 1,228 s each on 16 vCPUs (AMD EPYC, Intel Xeon).", "HSE06 single point, 4 runs (165 atoms): 699 to 2,235 s each on 16 vCPUs (AMD EPYC, Intel Xeon)."]}